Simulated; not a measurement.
{"formula": "Ba2Eu2Cu2Ti2O11", "space_group": "P4/mmm", "property": "relaxed structure and formation energy", "method": {"name": "r²SCAN", "program": "dft", "known_error": "On oxides and halides in our tests, it missed measured formation enthalpies by 0.07 eV per atom and volumes by 1% on average. Its competing phases and elements may have used any of our builds. Put on one zero, their energies agreed within 0.13 meV per atom in nine of ten, but about one magnetic run in fifty ended in another state."}, "notes": ["A learned potential took the relaxation's first steps, and DFT finished it. No distortion of lower symmetry was looked for, except any that an order of spins or orbitals brings, so the crystal may be unstable against one.", "The hull is built from a list of measured and predicted phases of these elements, in the same method. Most of those were relaxed by a learned potential and then loosely by DFT, which in a few left the potential's cell as it was.", "In our tests the cohesive energies of 22 transition metals missed by 0.4 eV per atom on average, and a compound carries its elements' errors in proportion.", "A label such as Eu1 counts that element's sites, in the structure's order.", "Our list of phases has no other structure of this formula, so none was compared.", "r²SCAN can make the volume of a compound of divalent Eu 5% too small. It also binds trivalent Eu too weakly, by about 0.6 eV for each Eu atom beyond its usual error, in our test against measurement. r²SCAN binds monovalent Cu in oxides too weakly against divalent Cu and the metal, by about 0.1 eV for each Cu atom in our test against measurement. So it makes Cu₂O unstable against CuO and Cu, though the real one is stable.", "r²SCAN can give a metal moments that are too large, or that the real one lacks, and can choose the wrong order."], "caution": "Some of these results are doubtful; see the notes after them.", "values": {"formation_energy_eV_per_atom": -2.777, "energy_above_hull_meV_per_atom": 10, "cohesive_energy_eV_per_atom": 5.77, "band_gap_eV": 0.0, "states_at_fermi_level_per_eV_per_atom": 0.29, "unenhanced_sommerfeld_coefficient_mJ_per_K2_per_mol_of_atoms": 0.68, "density_g_per_cm3": 6.83, "volume_Å3_per_atom": 12.51, "magnetic_order": "antiferromagnetic", "kind_of_order_is_decided_in_this_method": true, "net_moment_μB_per_formula_unit": 0.0, "dimensions_of_bonding": 3, "is_polar": false, "nearest_neighbours_Å": {"Ti–O": 1.87, "Cu–O": 1.96, "Eu–O": 2.44, "Ba–O": 2.77}, "neighbours": {"Ba": "12 O (4 at 2.77, 4 at 2.96 and 4 at 3.04 Å) [BaO₁₂ cuboctahedron]", "Eu1": "12 O (8 at 2.65 and 4 at 2.75 Å) [EuO₁₂ cuboctahedron]", "Eu2": "8 O at 2.44 Å [EuO₈ cube]", "Cu": "5 O (4 at 1.96 and 1 at 2.32 Å) [CuO₅ square pyramid]", "Ti": "6 O (1 at 1.87, 4 at 1.95 and 1 at 1.97 Å) [TiO₆ octahedron, angles 85 to 95°]", "O1": "2 Ti at 1.97 Å (180° apart) and 4 Eu at 2.75 Å", "O2": "1 Ti at 1.87 Å, 1 Cu at 2.32 Å (Ti–O–Cu 180°) and 4 Ba at 2.77 Å", "O3": "2 Ti at 1.95 Å (170° apart), 2 Eu at 2.65 Å and 2 Ba at 3.04 Å", "O4": "2 Cu at 1.96 Å (168° apart), 2 Eu at 2.44 Å and 2 Ba at 2.96 Å"}, "shortest_distances_of_other_pairs_Å": {"Eu–Cu": 3.23, "Cu–Cu": 3.36, "Eu–Ti": 3.39, "Ba–Cu": 3.42, "Ba–Ti": 3.5, "Ba–Eu": 3.7, "Ba–Ba": 3.89, "Eu–Eu": 3.89, "Ti–Ti": 3.89}, "lowest_mixture_of_other_formulas": [{"formula": "BaTiO3", "space_group": "R3m", "share_of_atoms": 0.526, "formation_energy_eV_per_atom": -3.408, "structure_is_from": "the Materials Project"}, {"formula": "Eu2CuO4", "space_group": "I4/mmm", "share_of_atoms": 0.368, "formation_energy_eV_per_atom": -2.476, "structure_is_from": "the Materials Project"}, {"formula": "CuO", "space_group": "C2/c", "share_of_atoms": 0.105, "formation_energy_eV_per_atom": -0.771, "structure_is_from": "the Materials Project"}], "energy_above_that_mixture_meV_per_atom": 10}, "measured": ["Measured: volume 12.52 Å³/atom (diffraction)."], "structure": {"cell": {"a": 3.893, "c": 15.688}, "sites": [["Ba", "2g", 0, 0, 0.264], ["Eu", "1a", 0, 0, 0], ["Eu", "1b", 0, 0, 0.5], ["Cu", "2h", 0.5, 0.5, 0.3928], ["Ti", "2h", 0.5, 0.5, 0.1257], ["O", "1c", 0.5, 0.5, 0], ["O", "2h", 0.5, 0.5, 0.245], ["O", "4i", 0, 0.5, 0.115], ["O", "4i", 0, 0.5, 0.4058]], "relaxed_in": "r²SCAN", "before_relaxation": {"source": "a calculated one from the Materials Project", "space_group": "P4/mmm", "cell": {"a": 3.925, "c": 15.954}, "sites": [["Ba", "2g", 0, 0, 0.2624], ["Eu", "1a", 0, 0, 0], ["Eu", "1b", 0, 0, 0.5], ["Cu", "2h", 0.5, 0.5, 0.3904], ["Ti", "2h", 0.5, 0.5, 0.1246], ["O", "1c", 0.5, 0.5, 0], ["O", "2h", 0.5, 0.5, 0.2431], ["O", "4i", 0, 0.5, 0.1145], ["O", "4i", 0, 0.5, 0.4043]]}}, "notes_on_the_results": {"notes": ["The states at the Fermi level are averaged over about 0.1 eV. Its bands overlap so little that this average may be what gives it most of them, so they and the Sommerfeld coefficient are only rough.", "Through its 12 O, Ba shares faces with 4 Ba, 2 Eu, 4 Cu and 4 Ti, and corners with 4 Ba and 8 Eu. Through its 12 O, Eu1 shares faces with 2 Ba, 4 Eu and 8 Ti, and corners with 8 Ba and 4 Eu. Through its 8 O, Eu2 shares faces with 2 Ba, edges with 4 Eu and 8 Cu, and corners with 8 Ba. Through its 5 O, Cu shares faces with 4 Ba, edges with 4 Eu, and corners with 4 Cu (Cu–O–Cu 168°) and 1 Ti. Through its 6 O, Ti shares faces with 4 Ba and 4 Eu, and corners with 1 Cu and 5 Ti (Ti–O–Ti 170 to 180°).", "The formation energy is relative to bcc Ba, distorted bcc Eu (antiferromagnetic in r²SCAN), fcc Cu, ω-Ti (lower in r²SCAN than its usual form) and O₂ molecules.", "The relaxed crystal is itself among the listed phases, one from the Materials Project, and the Materials Project or the COD lists a sample in its space group.", "Its Eu has a moment of about 6 μB, which marks it as trivalent, or nearly so. The real trivalent ion has no moment in its ground state, since its orbital moment, which is left out here, cancels its spin. r²SCAN also puts its one empty majority-spin 4f level at or just above the Fermi level, which closes any real gap or makes it far too narrow.", "It has no gap, as the valence and conduction bands overlap, by at least 0.13 eV. r²SCAN puts europium's filled 4f states too high, which often closes a gap. In that functional the crystal's electrons nearly fill whole bands, so the real one may well be a semiconductor."]}, "run_times": {"relaxation_and_ground_state": ["r²SCAN single point, 16 runs (19 atoms, spin-polarised): from 24 s (32 k-points) to 92 s (72 k-points, light settings) on 4 vCPUs (AMD EPYC), summing to 12 min.", "r²SCAN single point, 6 runs (spin-polarised): from 26 s (38 atoms, 72 k-points, light settings) to 1.8 min (38 atoms, 196 k-points) on 16 vCPUs (AMD EPYC), summing to 5.1 min.", "r²SCAN relaxation, 2 runs (spin-polarised): 45 s (19 atoms, 196 k-points, 6 steps) and 65 s (38 atoms, 100 k-points, 5 steps) on 16 vCPUs (AMD EPYC).", "r²SCAN single point with band energies, 2 runs (38 atoms, 196 k-points, spin-polarised): 71 s (bands at 7 k-points) and 1.8 min (bands at 69 k-points) on 16 vCPUs (AMD EPYC).", "Together these used 3.4 vCPU-hours."]}}